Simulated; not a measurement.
{"material": "amorphous Hf₅₇Zr₃₇Sc₆ oxide", "family": "amorphous high-κ oxides", "design": {"base": "Hf", "second": "Zr", "second_percent": 37, "third": "Sc", "third_percent": 6, "fourth": null, "fourth_percent": 0, "nitrogen": 0}, "nominal_atomic_percent": {"Hf": 19.19, "O": 66.33, "Sc": 2.02, "Zr": 12.46}, "method": "One cell of this glass, which learned potentials quenched from the melt and DFT then relaxed. One cell's values scatter about the glass's. Springs kept the hot anions from pairing. So fast a quench leaves more disorder than a real glass has, and the composition may really crystallise or unmix. VASP then calculated the cells in r²SCAN+rVV10 at one k-point, without spin. A cell counts as relaxed if no force is over 0.15 eV/Å. A learned potential proposes how the ions follow a strain or a field, and directions in which it slides are pinned. That can leave one cell's modulus a fifth too high. The moduli are Voigt's averages, an upper bound. Neighbours are counted within 1.32 times the cation's usual distance to its three nearest anions, and their means are over the cations. The mean bond length averages each kind of bond's median. The formation energy is from the elements' crystals and molecules, whose runs had their own cutoff and k-meshes, with no correction. The electrons' responses are plain r²SCAN's. The spectrum is of independent electrons on a finer mesh, with the empty bands raised by HSE06's shift. Tauc's line is fitted where α is 30,000 to 200,000 per cm, and no gap is given where it ends well below the cells' lowest transitions. The index is at 633 nm, from ε∞ in a finite field, with that spectrum's dispersion.", "check_against_measurements": {"summary": "Against measurements on dense films and bulk glasses of oxides and oxynitrides, this method's mean error, and its root-mean-square error in a change, were: density 1% low and 5% (45 cases); Young's modulus 18% low and 21% (29 cases); index 1% high and 3% (34 cases); dielectric constant κ 3% low and 37% (76 cases); Tauc gap 13% low and 23% (31 cases, and 1 with no value). Over amorphous materials of all sorts, they were 1% high and 2% for 50 bond lengths, and 1% high and 13% for 53 coordination numbers. No formation energy or thermal conductivity was compared.", "properties": {"density": {"bar": "met", "least_change_taken_as_resolved": "12%"}, "Young's modulus": {"bar": "missed, with an error in a change of 21% (23% among films), against a bar of 11% and 64% for predicting no change", "least_change_taken_as_resolved": "26%"}, "refractive index": {"bar": "missed, with an error in a change of 4.1% among films, against a bar of 3.5% and 19% for predicting no change", "least_change_taken_as_resolved": "7%"}, "dielectric constant κ": {"bar": "missed, with an error in a change of 37% (45% among films), against a bar of 15% and 90% for predicting no change", "least_change_taken_as_resolved": "57%"}, "Tauc gap": {"bar": "missed, with an error in a change of 23%, against a bar of 9% and 39% for predicting no change", "least_change_taken_as_resolved": "26%"}, "mean bond length": {"bar": "missed, with an error in a change of 2.7% among films, against a bar of 2% and 22% for predicting no change", "least_change_taken_as_resolved": "4%"}, "mean coordination number": {"bar": "missed, with an error in a change of 13% (15% among films), against a bar of 10% and 69% for predicting no change", "least_change_taken_as_resolved": "17%"}}}, "known_limit": "In the comparison with measurements, five of nine films with much La or Zr had a calculated κ of 1.6 to 1.8 times the measured one, though two of LaLuO₃ had a third too little. So a rise in κ that comes from adding either may not be real.", "atoms_in_the_cell": {"Hf": 19, "O": 67, "Sc": 2, "Zr": 13}, "density_g_per_cm3": 7.56, "youngs_modulus_gpa": 161.651, "mean_coordination": 6.529, "mean_bond_length_angstrom": 2.111, "formation_energy_ev_per_atom": -3.718, "static_dielectric_constant": 19.805, "refractive_index": 2.121, "tauc_gap_ev": 5.232, "bulk_modulus_gpa": 148.183, "shear_modulus_gpa": 61.316, "electronic_dielectric_constant": 4.36, "hse06_gap_between_levels_at_gamma_ev": 5.036, "failures": [], "structure_from_the_learned_potential": {"cubic_cell_side_angstrom": 10.808, "positions_angstrom": {"Hf": [[9.472, 7.549, 2.061], [7.663, 8.765, 4.45], [5.607, 5.462, 8.451], [10.556, 4.255, 7.334], [2.139, 1.925, 1.087], [10.376, 0.08, 6.838], [8.317, 1.143, 4.575], [8.137, 2.291, 7.697], [7.763, 5.822, 5.977], [5.209, 2.844, 6.63], [3.269, 5.92, 1.838], [5.866, 0.656, 2.236], [10.56, 10.604, 2.03], [2.766, 5.094, 6.633], [8.504, 6.809, 9.304], [4.905, 10.582, 5.039], [4.485, 0.318, 9.964], [6.804, 3.541, 10.638], [6.291, 5.946, 3.092]], "O": [[10.199, 2.649, 8.464], [7.419, 7.668, 2.604], [6.512, 7.043, 4.81], [7.164, 6.939, 7.749], [4.601, 9.919, 3.096], [2.205, 8.359, 0.149], [3.841, 6.483, 7.801], [9.198, 9.323, 3.069], [1.605, 4.676, 8.206], [6.959, 10.024, 1.16], [6.115, 10.807, 8.846], [3.688, 3.693, 5.448], [6.93, 1.878, 5.984], [1.714, 6.691, 5.73], [1.246, 0.991, 6.127], [0.119, 1.805, 1.577], [8.623, 0.19, 8.128], [5.125, 6.847, 1.585], [8.278, 7.004, 0.439], [1.983, 4.988, 3.171], [7.67, 1.916, 2.77], [9.63, 0.263, 0.079], [1.529, 10.733, 0.567], [4.592, 9.249, 0.179], [3.363, 3.634, 1.381], [1.063, 4.004, 5.745], [3.902, 0.683, 1.298], [8.64, 10.236, 5.738], [7.672, 4.826, 4.142], [8.649, 7.846, 6.015], [5.424, 7.14, 9.726], [2.855, 7.694, 2.812], [6.776, 4.44, 1.694], [3.427, 9.832, 8.772], [1.2, 3.199, 10.568], [3.983, 3.944, 7.932], [10.158, 0.764, 3.817], [0.152, 7.407, 3.63], [3.296, 1.918, 9.891], [8.114, 2.093, 9.76], [10.001, 5.807, 5.886], [4.974, 1.725, 3.83], [4.214, 1.004, 6.552], [6.173, 9.393, 6.092], [7.519, 8.828, 9.62], [9.575, 1.859, 6.099], [9.758, 5.576, 2.452], [10.457, 8.729, 0.806], [10.094, 3.504, 3.913], [5.038, 4.385, 10.161], [6.28, 2.919, 8.335], [6.821, 10.607, 3.956], [8.508, 4.156, 7.04], [5.993, 4.848, 6.498], [9.693, 8.538, 8.416], [1.453, 7.908, 8.512], [8.954, 3.661, 0.572], [10.1, 5.944, 8.461], [1.438, 9.91, 3.03], [7.442, 5.084, 9.489], [0.507, 9.19, 6.034], [0.779, 10.704, 8.454], [4.511, 5.157, 3.359], [2.897, 5.914, 10.642], [2.131, 2.05, 3.223], [3.232, 9.532, 5.508], [6.117, 1.503, 0.318]], "Sc": [[0.629, 2.138, 4.614], [2.568, 10.646, 7.102]], "Zr": [[7.663, 0.113, 10.225], [3.469, 7.771, 9.439], [6.37, 8.093, 0.565], [3.023, 9.529, 1.671], [0.272, 5.37, 4.103], [10.125, 2.316, 10.519], [1.765, 8.418, 4.435], [0.674, 9.277, 9.88], [3.687, 3.271, 3.475], [7.577, 9.248, 7.52], [8.632, 3.806, 2.554], [2.975, 4.015, 9.782], [10.788, 7.466, 7.033]]}}, "structure_relaxed_by_dft": {"cubic_cell_side_angstrom": 10.803, "positions_angstrom": {"Hf": [[9.463, 7.543, 2.071], [7.646, 8.746, 4.464], [5.604, 5.493, 8.458], [10.561, 4.25, 7.334], [2.143, 1.92, 1.088], [10.357, 0.061, 6.836], [8.292, 1.132, 4.585], [8.137, 2.29, 7.697], [7.766, 5.811, 5.97], [5.208, 2.848, 6.649], [3.278, 5.923, 1.836], [5.872, 0.658, 2.234], [10.55, 10.584, 2.054], [2.766, 5.088, 6.625], [8.503, 6.826, 9.297], [4.895, 10.587, 5.031], [4.503, 0.323, 9.951], [6.808, 3.545, 10.618], [6.297, 5.94, 3.081]], "O": [[10.19, 2.643, 8.455], [7.409, 7.667, 2.606], [6.491, 7.024, 4.807], [7.172, 6.97, 7.741], [4.601, 9.913, 3.089], [2.206, 8.363, 0.144], [3.824, 6.485, 7.797], [9.186, 9.318, 3.082], [1.599, 4.682, 8.201], [6.971, 10.025, 1.175], [6.143, 10.752, 8.811], [3.713, 3.704, 5.438], [6.922, 1.882, 5.984], [1.711, 6.684, 5.724], [1.233, 0.982, 6.119], [0.114, 1.792, 1.576], [8.626, 0.197, 8.141], [5.123, 6.848, 1.583], [8.275, 6.992, 0.446], [1.99, 4.987, 3.167], [7.66, 1.905, 2.769], [9.65, 0.23, 0.061], [1.532, 10.73, 0.569], [4.603, 9.27, 0.179], [3.365, 3.634, 1.372], [1.077, 3.989, 5.746], [3.903, 0.691, 1.29], [8.604, 10.217, 5.762], [7.677, 4.818, 4.145], [8.666, 7.799, 5.954], [5.414, 7.158, 9.722], [2.849, 7.697, 2.795], [6.782, 4.43, 1.69], [3.432, 9.838, 8.765], [1.206, 3.183, 10.556], [3.98, 3.953, 7.927], [10.138, 0.762, 3.821], [0.146, 7.403, 3.634], [3.305, 1.914, 9.882], [8.122, 2.091, 9.765], [10.009, 5.775, 5.886], [4.968, 1.714, 3.828], [4.205, 1.011, 6.556], [6.142, 9.373, 6.076], [7.528, 8.821, 9.65], [9.562, 1.843, 6.099], [9.756, 5.571, 2.451], [10.464, 8.711, 0.827], [10.09, 3.501, 3.922], [5.041, 4.389, 10.152], [6.275, 2.894, 8.354], [6.81, 10.598, 3.956], [8.504, 4.153, 7.05], [6.004, 4.851, 6.523], [9.65, 8.544, 8.372], [1.43, 7.935, 8.502], [8.963, 3.662, 0.565], [10.091, 5.952, 8.451], [1.434, 9.907, 3.025], [7.435, 5.094, 9.478], [0.501, 9.187, 6.02], [0.772, 10.709, 8.449], [4.52, 5.146, 3.339], [2.893, 5.915, 10.636], [2.13, 2.053, 3.214], [3.216, 9.546, 5.493], [6.117, 1.488, 0.301]], "Sc": [[0.626, 2.129, 4.61], [2.557, 10.653, 7.099]], "Zr": [[7.682, 0.114, 10.233], [3.454, 7.778, 9.422], [6.375, 8.102, 0.578], [3.027, 9.529, 1.664], [0.28, 5.363, 4.103], [10.132, 2.308, 10.511], [1.765, 8.415, 4.433], [0.663, 9.297, 9.894], [3.691, 3.274, 3.469], [7.512, 9.282, 7.55], [8.641, 3.803, 2.548], [2.975, 4.019, 9.779], [10.766, 7.459, 7.017]]}}, "run_times": ["melt and quench on the learned potential PET-MAD-S 1.6 (with VASP's single points, to correct its pressure), 6 runs (98 to 101 atoms): 8,132 to 14,380 s each on 4 vCPUs (AMD EPYC).", "r²SCAN+rVV10 relaxation in VASP, 6 runs (98 to 101 atoms): 309 to 1,161 s each on 16 vCPUs (AMD EPYC, Intel Xeon).", "r²SCAN response to a field in VASP, 4 runs (98 to 101 atoms): 1,836 to 2,621 s each on 16 vCPUs (AMD EPYC).", "r²SCAN+rVV10 force constants in VASP, 4 runs (98 to 101 atoms): 528 to 753 s each on 16 vCPUs (AMD EPYC, Intel Xeon).", "r²SCAN+rVV10 elastic constants in VASP, 6 runs (98 to 101 atoms): 804 to 3,508 s each on 16 vCPUs (AMD EPYC, Intel Xeon).", "HSE06 levels in VASP, 4 runs (98 to 101 atoms): 198 to 894 s each on 16 vCPUs (AMD EPYC, Intel Xeon).", "r²SCAN optical spectrum in VASP, 4 runs (98 to 101 atoms): 954 to 1,308 s each on 16 vCPUs (AMD EPYC)."]}